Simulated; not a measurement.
{"series": "Binding of H₃SiO₄⁻, to give Cr(III) with n × silicate, at a net charge of +3 − n", "what_changes": "the number of ligands, n", "about": "These values are gathered from the members' own records, and the series may have further members that aren't given here. A pair of members is compared in the methods that have both. The methods disagree on it if two put it in opposite orders, each by more than any stated margin, and it's otherwise too close to tell if one is within that margin. Signs are counted likewise. A percentage is null where the mean size is within the margin. Agreement between methods doesn't show that they're right.", "quantities": [{"quantity": "log₁₀ K of binding, with 12 outer waters", "methods_and_checks": ["Single points in def2-TZVPD and SMD water, with any CCSD(T) in a local approximation (DLPNO) and near its basis limit, on B3LYP-D4's structures and vibrations of the lowest forms that a learned potential proposed, at 25 °C. Any CCSD(T) has ωB97M-V's outer waters. All methods share their arrangements, which scatter by about 6 kJ/mol a solute, so small differences between members may be chance. Against 553 binding constants that were measured, or follow from measured constants, ωB97M-V's values with 12 outer waters were 2.5 powers of ten off on average (50% of their mean size), with a mean error of +1.8. The other methods' average misses were: PBE0-D3(BJ) 3.3, r²SCAN-D4 2.9, CCSD(T) 2.5 (on 131). Between like-charged cases that differ only in the ion or the ligand, the 2741 changes were off by 67% of their measured mean size, and 92% of the 1754 of a power of ten or more had the right sign. Within one oxidation state, the 2708 changes were off by 67% of their measured mean size, and 92% of the 1736 of a power of ten or more had the right sign. The check of ωB97M-V, whose marks were 2 powers of ten, 50% and 85%, was missed."], "members": [{"member": "n = 1", "note": "[Cr(H₂O)₆]³⁺ + H₃SiO₄⁻ ⇌ [Cr(H₃SiO₄)(H₂O)₅]²⁺ + H₂O.", "ωB97M-V": 6.4, "PBE0-D3(BJ)": 5.2, "r²SCAN-D4": 4.4}, {"member": "n = 2", "note": "[Cr(H₃SiO₄)(H₂O)₅]²⁺ + H₃SiO₄⁻ ⇌ [Cr(H₃SiO₄)₂(H₂O)₄]⁺ + H₂O.", "ωB97M-V": 6.4, "PBE0-D3(BJ)": 5.7, "r²SCAN-D4": 5.1}], "agreement": {"margin": 0.5, "all methods": {"on_each_member's_sign": {"agree": 2, "disagree": 0}, "on_each_pair's_order": {"agree": 0, "disagree": 0, "too_close_to_tell": 1}}, "PBE0-D3(BJ) against ωB97M-V": {"on_each_member's_sign": {"agree": 2, "disagree": 0}, "on_each_pair's_order": {"agree": 0, "disagree": 0, "too_close_to_tell": 1}, "mean_difference": -0.95, "mean_absolute_difference_as_percent_of_the_mean_size": 14.8, "mean_absolute_difference_in_changes_between_members_as_percent_of_their_mean_size": null}, "r²SCAN-D4 against ωB97M-V": {"on_each_member's_sign": {"agree": 2, "disagree": 0}, "on_each_pair's_order": {"agree": 0, "disagree": 0, "too_close_to_tell": 1}, "mean_difference": -1.65, "mean_absolute_difference_as_percent_of_the_mean_size": 25.8, "mean_absolute_difference_in_changes_between_members_as_percent_of_their_mean_size": null}}}, {"quantity": "log₁₀ K of binding, with no outer waters", "methods_and_checks": ["Single points in def2-TZVPD and SMD water, with any CCSD(T) in a local approximation (DLPNO) and near its basis limit, on B3LYP-D4's structures and vibrations of the lowest forms that a learned potential proposed, at 25 °C. Each species' form was chosen by ωB97M-V, allowing for outer waters, and so needn't be its lowest without them, or in another method. Against 553 binding constants that were measured, or follow from measured constants, ωB97M-V's values with no outer waters were 9.3 powers of ten off on average (185% of their mean size), with a mean error of +9.3. The other methods' average misses were: PBE0-D3(BJ) 10.0, r²SCAN-D4 10.1, LC-ωPBE-D3(BJ) 10.4, CCSD(T) 9.1 (on 188). Between like-charged cases that differ only in the ion or the ligand, the 2741 changes were off by 121% of their measured mean size, and 93% of the 1754 of a power of ten or more had the right sign. Within one oxidation state, the 2708 changes were off by 120% of their measured mean size, and 93% of the 1736 of a power of ten or more had the right sign. The check of ωB97M-V, whose marks were 2 powers of ten, 50% and 85%, was missed."], "members": [{"member": "n = 1", "note": "[Cr(H₂O)₆]³⁺ + H₃SiO₄⁻ ⇌ [Cr(H₃SiO₄)(H₂O)₅]²⁺ + H₂O.", "ωB97M-V": 20.2, "PBE0-D3(BJ)": 21.3, "r²SCAN-D4": 21.5, "LC-ωPBE-D3(BJ)": 20.8}, {"member": "n = 2", "note": "[Cr(H₃SiO₄)(H₂O)₅]²⁺ + H₃SiO₄⁻ ⇌ [Cr(H₃SiO₄)₂(H₂O)₄]⁺ + H₂O.", "ωB97M-V": 18.1, "PBE0-D3(BJ)": 18.9, "r²SCAN-D4": 18.9, "LC-ωPBE-D3(BJ)": 18.7}], "agreement": {"margin": 0.5, "all methods": {"on_each_member's_sign": {"agree": 2, "disagree": 0}, "on_each_pair's_order": {"agree": 1, "disagree": 0}}, "PBE0-D3(BJ) against ωB97M-V": {"on_each_member's_sign": {"agree": 2, "disagree": 0}, "on_each_pair's_order": {"agree": 1, "disagree": 0}, "mean_difference": 0.95, "mean_absolute_difference_as_percent_of_the_mean_size": 5.0, "mean_absolute_difference_in_changes_between_members_as_percent_of_their_mean_size": 14.3}, "r²SCAN-D4 against ωB97M-V": {"on_each_member's_sign": {"agree": 2, "disagree": 0}, "on_each_pair's_order": {"agree": 1, "disagree": 0}, "mean_difference": 1.05, "mean_absolute_difference_as_percent_of_the_mean_size": 5.5, "mean_absolute_difference_in_changes_between_members_as_percent_of_their_mean_size": 23.8}, "LC-ωPBE-D3(BJ) against ωB97M-V": {"on_each_member's_sign": {"agree": 2, "disagree": 0}, "on_each_pair's_order": {"agree": 1, "disagree": 0}, "mean_difference": 0.6, "mean_absolute_difference_as_percent_of_the_mean_size": 3.1, "mean_absolute_difference_in_changes_between_members_as_percent_of_their_mean_size": 0.0}}}, {"quantity": "the product's shortest bond from the centre to that ligand, in Å", "methods_and_checks": ["B3LYP-D4 in C-PCM water, with no outer waters. Each species' form was chosen by ωB97M-V, allowing for outer waters, and so needn't be its lowest without them, or in another method."], "members": [{"member": "n = 1", "note": "In [Cr(H₃SiO₄)(H₂O)₅]²⁺.", "B3LYP-D4": 1.878}, {"member": "n = 2", "note": "In [Cr(H₃SiO₄)₂(H₂O)₄]⁺.", "B3LYP-D4": 1.891}]}]}